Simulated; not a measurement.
{"property": "core-level binding energies and their shifts (XPS)", "surface": "amorphous SiO₂ with 4.1 OH per nm²", "species": "Si2Cl6 (hexachlorodisilane), adsorbed whole. No atom of it is within bonding distance of the surface. It accepts 1 hydrogen bond.", "structure_from": "r²SCAN+rVV10 in our DFT code relaxed it, after a search with a learned potential. It's the lowest structure found in which the adsorbate stays whole, and its reactions, which may lead lower, weren't searched for. In that functional it lies at -0.78 eV from the clean slab and the free adsorbate.", "series": ["Core levels after adsorption of Si2Cl6 on hydroxylated amorphous oxides, changing the oxide", "Core levels after adsorption of Si2Cl6 on hydroxylated SiO₂, changing its form and face", "Core levels after adsorption of Si2Cl6 on the metals, nitrides and oxides that meet in selective deposition, changing the surface", "Core levels after adsorption of Si2Cl6 on amorphous SiO₂, changing how the surface is ended"], "slab": "The slab was cut from a glass that the learned potential PET-MAD-S 1.6 quenched from the melt, and that r²SCAN+rVV10 relaxed to zero stress. Its lower part is held, and the cut bonds there are capped with H or OH. That potential chose which silanols to condense, and annealed the top, and r²SCAN+rVV10 then chose among several forms. Here its cell has 60 O, 31 Si, 12 H and 6 Cl in all, on 1.45 nm², which makes 0.69 of the added species per nm². This is one patch of 1.5 nm² of one glass, whose sites differ from each other and from other patches'. It has strained small rings, and hollows about 5 Å deep. The clean face is metastable, as a rearranged form of a slab of 101 atoms lies about 1.6 eV lower in r²SCAN+rVV10.", "definition": "A binding energy is the energy that takes one electron out of that atom's core shell, with the other electrons relaxed and the nuclei held, as in the main line of an X-ray photoelectron spectrum (XPS). It counts from the clean face's vacuum level, with the substrate's own lines held where they are on the clean face, as spectra are aligned in practice. A measured spectrum counts from the sample's Fermi level, and so lies several eV lower, so it's the distances between the lines here, the substrate's included, that compare with one. A shift is this line less the other, so that a positive one is a higher binding energy. Its initial-state part is the change in the depth of the shell's Kohn–Sham level without a hole, and its final-state part is the rest, which is negative where the hole is better screened. Satellites, multiplets and vibrations are left out.", "method": "Plane-wave PAW DFT in VASP 6.6.1, in r²SCAN, HSE06 and PBEsol, all on that one structure, with a cutoff of 450 eV, real-space projectors, Gaussian smearing of 0.05 eV, the Γ point, and the Coulomb kernel cut off across the vacuum. The PAW files are O, Si_GW, H and Cl_GW. Each energy is the difference of two self-consistent total energies, with and without the hole (ΔSCF). The hole is spherical and has no spin, and the rest of the core is frozen. The runs have no spin. The electron leaves the slab. Our own classical correction turns the thin slab, with a hole in every cell, into a thick solid with one hole. It treats the hole as a charge in a layered dielectric (after Komsa and Pasquarello, Phys. Rev. Lett. 110, 095505, 2013), whose permittivity is the slab's own answer to a field in r²SCAN. With a hole the bands' fillings are held, with few or no empty bands, so VASP's warnings of too few bands and of their order are expected. The energy is minimised until a step gains under 3 meV, or for at most 16 steps (twice, if those still gain over 30), in PBEsol from the ground state's orbitals, and then in each other functional from the last one's. That aims at the state which grows out of the ground state, though where the hole pulls an empty level down, electrons can drift into it. Charges are Bader's, from critic2, and count the hole's own. They're only a rough guide to a shift, since a hole makes its atom's basin swell, and the border between two atoms of one element moves easily. So a species' gain of Bader electrons overstates what the hole draws from the slab, most of all where its atom is bonded to the surface. A bond here is a distance within about 0.4 Å of the sum of two covalent radii.", "scale": "The calculation gives only differences, so each functional is made to match one measured line of each element, which no shift depends on: Si 2p3/2 at 107.1 eV in SiH4 gas (our estimate from the 107.3 eV that Ozaki et al., 2016 give for Si 2p, which we take for the doublet's centre); Cl 2p3/2 at 207.39 eV in HCl gas (as given by Beach, 1985); O 1s at 539.9 eV in H2O gas (as given by Ozaki et al., 2016).", "known_errors": "Our lab check was on OH, water and small molecules on oxides, half of them on TiO₂. r²SCAN missed 14 measured shifts between two lines of one element in one sample by 0.30 eV on average, or 11% of their mean size (HSE06 by 0.31 eV and PBEsol by 0.29 eV), and by 1.1 at most, and had the right sign in 14 of the 14 of 0.2 eV or more. It missed 4 distances between lines of unlike elements by 0.34 eV on average, or 0.16% (HSE06 by 0.26 eV and PBEsol by 0.53 eV), and by 0.5 at most. That met our own marks. It had no case like this one, with such a species on this sort of substrate, so these values' errors may be larger. On the molecules by which we chose the PAW files, r²SCAN's shifts differed on average from those of all-electron PySCF, whose whole core relaxes, by 0.18 eV for Si (7%; 6 molecules; 0.11 eV in the final-state part alone), 0.09 eV for Cl (3%; 7 molecules; 0.03 eV in the final-state part alone) and 0.03 eV for O (2%; 8 molecules; 0.05 eV in the final-state part alone). In tests on a few insulators and semiconductors, a line moved by 0.03 eV on average and 0.16 at most with the holes twice as far apart, at the same coverage (21 holes, in PBEsol); by 0.03 eV on average and 0.10 at most with a thicker slab (9 holes, in PBEsol); by 0.01 eV on average and 0.08 at most with a finer k-mesh (15 holes, in PBEsol); by 0.03 eV on average and 0.13 at most with a cutoff of 600 eV and exact projectors (9 holes, in r²SCAN). Between our thin slabs of one compound, the distance of the substrate's own lines from each other varies by up to about 0.4 eV (0.7 in SrTiO₃). No shift of a surface species from a free molecule was checked against measurements, and such a one also has the error of the face's vacuum level. The lines are for this coverage, and include the field of the species in the other cells. In three PBEsol tests outside metals, a quarter of the coverage moved a line by 0.14 to 0.37 eV, or 14 to 27% of the species' change to the vacuum level. A line also depends on its structure: bonds 0.02 Å shorter moved one molecule's Hf 4f by 0.22 eV.", "substrate": {"about": "Its own lines are of a hole on one atom near the clean slab's middle, which is only 5 Å under its outermost atoms, moved by their initial-state shifts to the mean of that element's atoms there.", "binding_energy_eV": {"Si 2p3/2": {"r²SCAN": 108.86, "HSE06": 108.91, "PBEsol": 108.59}, "O 1s": {"r²SCAN": 538.2, "HSE06": 538.17, "PBEsol": 538.16}}, "standard_deviation_of_those_atoms'_levels_in_r²SCAN_eV": {"Si": 0.18, "O": 0.16}, "electronic_permittivity_in_the_slab's_middle_in_r²SCAN": 2.3, "change_of_the_vacuum_level_from_the_clean_face's_in_r²SCAN_eV": -0.04}, "lines": [{"line": "Si 2p3/2", "atom": "Si1", "which_is": "Si in Si2Cl6 (which has no bond to the surface), bonded to 3 Cl and Si", "atoms_like_it_with_itself": 2, "bond_lengths_ang": {"Cl": [2.02, 2.03, 2.04], "Si": [2.33]}, "height_over_the_clean_face's_outermost_heavy_atom_ang": 0.4, "binding_energy_eV": {"r²SCAN": 108.63, "HSE06": 108.74, "PBEsol": 108.45}, "shifts": [{"from": "the substrate's own line", "eV": {"r²SCAN": -0.23, "HSE06": -0.17, "PBEsol": -0.14}, "initial-state_part_in_r²SCAN_eV": 0.57, "final-state_part_in_r²SCAN_eV": -0.8}, {"from": "free Si2Cl6's Si bonded to 3 Cl and Si", "eV": {"r²SCAN": -0.55, "HSE06": -0.56, "PBEsol": -0.6}, "initial-state_part_in_r²SCAN_eV": 0.1, "final-state_part_in_r²SCAN_eV": -0.65}], "in_r²SCAN": {"bader_charge_without_and_with_the_hole_e": [2.26, 1.4], "species'_gain_of_bader_electrons_with_the_hole": 0.05, "range_of_the_like_atoms'_initial-state_shifts_from_this_one_eV": [0.0, 0.11], "correction_for_the_hole's_images_already_included_eV": 2.4}}, {"line": "Cl 2p3/2", "atom": "Cl2", "which_is": "Cl in Si2Cl6 (which has no bond to the surface), bonded to Si", "atoms_like_it_with_itself": 6, "bond_lengths_ang": {"Si": [2.04]}, "height_over_the_clean_face's_outermost_heavy_atom_ang": 0.7, "binding_energy_eV": {"r²SCAN": 205.86, "HSE06": 205.85, "PBEsol": 205.77}, "shifts": [{"from": "free Si2Cl6's Cl bonded to Si", "eV": {"r²SCAN": -0.6, "HSE06": -0.61, "PBEsol": -0.65}, "initial-state_part_in_r²SCAN_eV": 0.06, "final-state_part_in_r²SCAN_eV": -0.66}], "in_r²SCAN": {"bader_charge_without_and_with_the_hole_e": [-0.72, 0.02], "species'_gain_of_bader_electrons_with_the_hole": 0.04, "range_of_the_like_atoms'_initial-state_shifts_from_this_one_eV": [-0.07, 0.39], "correction_for_the_hole's_images_already_included_eV": 2.41}}], "agreement_of_the_functionals": {"shifts_whose_sign_they_agree_on": 3, "shifts_whose_sign_they_disagree_on": 0, "their_mean_span": "0.06 eV, or 14% of the shifts' mean size"}, "clean_face's_top_atoms'_binding_energies_in_r²SCAN_eV": ["Si bonded to 4 O, 1.7 Å deep: 108.88"], "structure": {"about": "In Å, with z along the outward normal. The atoms with lines are numbered, and the rest of the species and the slab's nearest atoms follow.", "cell_ang": [[12.048, 0.0, 0.0], [-0.184, 12.041, 0.0], [0.0, 0.0, 23.0]], "atoms": ["Si1 0.00 0.00 0.00", "Cl2 -1.15 1.66 0.28", "Cl -2.30 -1.63 2.22", "Si -1.34 -1.86 0.44", "Cl -2.78 -1.95 -1.04", "Cl -0.31 -3.59 0.40", "Cl 1.56 0.06 1.29", "Cl 0.60 -0.13 -1.94", "H -4.39 -0.32 -0.63", "H -8.71 -1.42 -0.58", "H -5.08 -3.71 -0.23", "O -10.01 -4.40 -1.69", "O -5.16 0.25 -0.76", "O -2.51 -0.54 -4.01", "O -5.02 -4.44 -0.85", "O -8.96 -2.36 -0.46", "O -9.15 2.28 -1.25", "O -2.25 2.05 -2.91", "O -9.13 -2.36 -3.12", "O -4.07 2.66 -1.22", "O -7.89 -0.02 -1.01", "O -1.93 4.39 -1.75", "Si -3.03 3.34 -2.27"]}, "run_times": ["the ground state of a slab in VASP, in PBEsol and then r²SCAN and then HSE06, with its answer to a field (109 atoms): 794 s on 16 vCPUs (AMD EPYC).", "a core hole of a slab in VASP, in PBEsol and then r²SCAN and then HSE06, 2 runs (109 atoms): 458 to 488 s each on 16 vCPUs (AMD EPYC, Intel Xeon)."]}